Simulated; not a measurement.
{"formula": "MoB2", "space_group": "P6/mmm", "property": "Bader charges", "method": {"name": "r²SCAN, with Bader's analysis of the density", "program": "our DFT code", "known_error": "In our tests on over 100 crystals, our DFT code's and VASP's mean charges of an element differed by 0.01 e in the median, and by about 0.3 e at most, in perchlorates, where our DFT code's match a calculation with all the electrons."}, "notes": ["A Bader charge is not an oxidation state: in a salt it's usually smaller, and in an alloy it also counts how the atoms share the space.", "Our own script averages the atoms' charges, and gives any maximum of the density on a bond between two like atoms of a non-metal or metalloid to those atoms.", "Electrons between the atoms, as in an electride, count as an atom's unless the density has a maximum there.", "The remaining notes are on the crystal's structure and ground state.", "A real form can lie above another if it is made at high pressure or temperature. DFT can also misrank two forms, as r²SCAN puts rutile above anatase, and hcp Co above bcc."], "structure": {"cell": {"a": 3.017, "c": 3.324}, "sites": [["Mo", "1a", 0, 0, 0], ["B", "2d", "1/3", "2/3", 0.5]], "relaxed_in": "r²SCAN", "starting_structure": "a calculated one from the Materials Project"}, "values": {"mean_charges_e": {"Mo": 1.04, "B": -0.52}, "mean_basin_volumes_Å3": {"Mo": 11.7, "B": 7.3}}, "ground_state": {"method": "r²SCAN", "program": "our DFT code", "energy_above_hull_meV_per_atom": 178, "magnetic_order": "none"}, "notes_on_the_results": {"notes": ["The remaining notes are on the crystal's structure and ground state.", "The crystal lies 178 meV per atom above another structure of this formula, one from the Materials Project in space group R-3m."]}, "run_times": {"this_property": ["Our DFT code, r²SCAN single point with Bader charges (3 atoms, 9,680 k-points): 15 s on 4 vCPUs (AMD EPYC)."]}}